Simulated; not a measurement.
{"formula": "Fe3O2(BO3)", "space_group": "Pbam", "property": "a calculation that gave no result", "of": {"calculation": "the dielectric response"}, "method": {"name": "the dielectric response, for the crystal as relaxed in r²SCAN+U (U = 2.5 eV on Fe)", "program": "dft"}, "notes": ["Perturbation theory here doesn't take r²SCAN+U with spin. So this calculation moves atoms for the vibrations and the Born charges, and takes the electronic permittivity from HSE06, or failing that from PBEsol. It also repeats the whole in PBEsol, for comparison.", "The remaining notes are on the crystal's structure and ground state.", "In our tests on oxides, the gap in r²SCAN with a U missed measured ones by 0.5 eV on average, and was about as often too wide as too narrow.", "r²SCAN+U can choose the wrong magnetic order, or give one to a crystal that really has none."], "caution": "The crystal's structure or ground state is in some doubt; see the notes after the results.", "structure": {"cell": {"a": 9.513, "b": 12.316, "c": 3.08}, "sites": [["Fe", "2a", 0, 0, 0], ["Fe", "2d", 0, 0.5, 0.5], ["Fe", "4g", 0.2444, 0.387, 0], ["Fe", "4h", -0.0018, 0.2261, 0.5], ["B", "4g", 0.2349, 0.638, 0], ["O", "4g", 0.1209, 0.1383, 0], ["O", "4g", 0.1598, 0.542, 0], ["O", "4g", 0.1628, 0.7352, 0], ["O", "4h", 0.1174, 0.918, 0.5], ["O", "4h", 0.1105, 0.3595, 0.5]], "relaxed_in": "r²SCAN+U (U = 2.5 eV on Fe)", "starting_structure": "a measured one from the Crystallography Open Database"}, "ground_state": {"method": "r²SCAN+U", "program": "dft", "energy_above_hull_meV_per_atom": 0, "magnetic_order": "antiferromagnetic"}, "notes_on_the_results": {"notes": ["It was stopped before it finished.", "The remaining notes are on the crystal's structure and ground state.", "The lowest calculated mixture of competing phases rests on the fitted energy of Fe, with which that metal's compounds are usually off by 0.1 eV for each of its atoms, and seldom by over 0.3. Alloys and other metal-rich compounds of Fe are left out in r²SCAN+U, and one of them might lower the mixture.", "In its magnetic order, a distortion shifts atoms by up to 0.03 Å, which is averaged out in the structure that is given."]}, "run_times": {"this_calculation": ["r²SCAN+U finite-difference Γ-point phonons with their ground state, unfinished (72 atoms, 36 k-points, spin-polarised): 5.4 h on 16 vCPUs (AMD EPYC)."]}}